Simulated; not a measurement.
{"formula": "Ce2CoTiS5", "space_group": "Cmc2_1", "property": "electric field gradients and quadrupole couplings", "method": {"name": "r²SCAN", "program": "dft", "known_error": "In our tests on 74 crystals, none a known magnet or with a U, 83 quadrupole couplings lay typically 10% from the measured ones, but small ones can be far off, and in four salts with nearly degenerate d orbitals Fe's Mössbauer splittings were mostly 1.6 to 3 times too large."}, "notes": ["The gradients are for atoms at rest. Vzz is the tensor's principal value of largest size. A coupling is the size of eQVzz/h, for the isotope's tabulated quadrupole moment Q (Stone, IAEA, INDC(NDS)-0833, 2021). A site's number counts its element's sites in the structure's order.", "Spin–orbit coupling is left out, which can move the gradients at and beside Ce. In our tests it moved some heavy elements' by next to nothing, and Bi's in Bi₂Se₃ by over half.", "The remaining notes are on the crystal's structure and ground state.", "r²SCAN leaves the 4f electron of trivalent Ce at the Fermi level, which can make an insulator a metal. A partly filled 4f shell has several states in r²SCAN, and a calculation can end in one that is up to 0.1 eV per atom above the lowest.", "r²SCAN's large moments can open a gap in a chalcogenide or pnictide of Fe, Co or Ni that is really a metal, as FeSe is, though a real gap may also be over twice as wide.", "r²SCAN can choose the wrong magnetic order, or give one to a crystal that really has none.", "r²SCAN puts the magnetic metals Cr, Fe and Co too low in energy beside many of their compounds, so this crystal's energy above the hull may be too high."], "caution": "Some of these results are doubtful; see the notes after them.", "structure": {"cell": {"a": 3.885, "b": 16.37, "c": 11.344}, "sites": [["Ce", "4a", 0, 0.1269, 0], ["Ce", "4a", 0, 0.1186, 0.3835], ["Co", "4a", 0, 0.4317, 0.1378], ["Ti", "4a", 0, 0.1895, 0.6966], ["S", "4a", 0, 0.0466, 0.7311], ["S", "4a", 0, 0.3057, 0.0512], ["S", "4a", 0, 0.2947, 0.347], ["S", "4a", 0, 0.3477, 0.6939], ["S", "4a", 0, 0.5002, 0.9627]], "relaxed_in": "r²SCAN", "starting_structure": "a calculated one from the Alexandria database"}, "values": {"sites": {"Ce1": {"Vzz_1e21_V_per_m2": null}, "Ce2": {"Vzz_1e21_V_per_m2": null}, "Co": {"Vzz_1e21_V_per_m2": 7.29, "asymmetry": 0.23, "Vzz_axis": "towards a neighbouring S", "isotope": "59Co", "quadrupole_coupling_size_MHz": 74.0, "highest_NQR_line_MHz": 15.8}, "Ti": {"Vzz_1e21_V_per_m2": -1.29, "asymmetry": 0.81, "isotope": "49Ti", "quadrupole_coupling_size_MHz": 7.69, "highest_NQR_line_MHz": 1.53}, "S1": {"Vzz_1e21_V_per_m2": -2.52, "asymmetry": 0.25, "isotope": "33S", "quadrupole_coupling_size_MHz": 4.23, "highest_NQR_line_MHz": 2.14}, "S2": {"Vzz_1e21_V_per_m2": -2.27, "asymmetry": 0.68, "isotope": "33S", "quadrupole_coupling_size_MHz": 3.81, "highest_NQR_line_MHz": 2.05}, "S3": {"Vzz_1e21_V_per_m2": -3.23, "asymmetry": 0.51, "isotope": "33S", "quadrupole_coupling_size_MHz": 5.42, "highest_NQR_line_MHz": 2.82}, "S4": {"Vzz_1e21_V_per_m2": 0.88, "asymmetry": 0.84, "isotope": "33S", "quadrupole_coupling_size_MHz": 1.48, "highest_NQR_line_MHz": 0.821}, "S5": {"Vzz_1e21_V_per_m2": 1.27, "asymmetry": 0.67, "isotope": "33S", "quadrupole_coupling_size_MHz": 2.13, "highest_NQR_line_MHz": 1.14}}}, "ground_state": {"method": "r²SCAN", "program": "dft", "energy_above_hull_meV_per_atom": 26, "magnetic_order": "ferrimagnetic"}, "notes_on_the_results": {"notes": ["In 10²¹ V/m², Vzz comes out as −7.45 (asymmetry 0.49) at Ce1 and +7.28 (asymmetry 0.07) at Ce2. That isn't given as a value, since the f shell may be partly filled, and this calculation can't be relied on for which of its orbitals are filled.", "By Löwdin's projections, Co's d orbitals hold 7.71 electrons, and dxy + dx²−y² − (dxz + dyz)/2 − dz² is +0.13, with z along the axis of Vzz. These counts move charge from anions to cations, so they compare only between sites with like neighbours, and to about 0.03 electron. A positive imbalance makes Vzz more positive, but uneven p orbitals, which aren't counted, often outweigh it.", "The gradients are those of the magnetic state, whose order, uneven filling of the orbitals or slight distortion can give a site a gradient or an asymmetry that the structure's symmetry forbids. Where it makes a site's atoms differ, the largest is given. Vzz runs from −7.45 to −7.15 at Ce1, from +6.84 to +7.28 at Ce2, from −1.29 to −1.19 at Ti and from +1.20 to +1.27 at S5. An NQR line leaves out the hyperfine field of that order, which would split it.", "Where the asymmetry is near 1, Vzz's sign and axis say little.", "The remaining notes are on the crystal's structure and ground state.", "The crystal's relaxation moved far from the starting structure.", "In its magnetic order, a distortion shifts atoms by up to 0.07 Å, which is averaged out in the structure that is given."]}, "run_times": {"this_property": ["r²SCAN single point with electric field gradients, with its SCF unconverged (36 atoms, 72 k-points, spin-polarised): 13 min on 16 vCPUs (AMD EPYC).", "r²SCAN single point with electric field gradients (36 atoms, 72 k-points, spin-polarised): 25 min on 32 vCPUs (Intel Xeon).", "r²SCAN single point, with its SCF unconverged (36 atoms, 72 k-points, spin-polarised): 32 min on 16 vCPUs (Intel Xeon).", "r²SCAN single point (36 atoms, 72 k-points, spin-polarised): 72 min on 32 vCPUs (Intel Xeon).", "Together these used 64 vCPU-hours."]}}